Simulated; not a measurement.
{"formula": "Tl3La2DySe6", "space_group": "C2/m", "property": "effective masses", "method": {"name": "r²SCAN+rVV10 without spin–orbit coupling or phonons, as the bare bands' conductivity masses, averaged over each edge's carriers at 300 K", "program": "Our DFT code and BoltzTraP2 26.3.1", "known_error": "We have no test with 4f electrons in the core, and in our tests against HSE06 with spin–orbit coupling, r²SCAN's mean masses were 8% off for the electrons of 12 semiconductors and 13% off for the holes of nine, which were mostly too light."}, "notes": ["A carrier's mass is the harmonic mean over directions.", "The distance to the next band is the least at one k-point, among the states within 0.1 eV of the edge.", "Spin–orbit coupling on its heavy atoms can change the masses markedly.", "Real 4f levels, which are left out, can lie within the gap, and then take the place of a band edge.", "Coordinates of k are in the reciprocal axes of the conventional cell.", "The remaining notes are on the crystal's structure and ground state.", "Dy is calculated as trivalent, with its 4f electrons held in the core, so their moment and levels are left out. Its PAW file is pslibrary's, regenerated with an added f projector that was set by agreement with VASP.", "The gap in r²SCAN+rVV10 is typically 20 to 30% too narrow, by our tests.", "The ground state's values with spin–orbit coupling are our DFT code's without it, plus the changes that VASP finds in r²SCAN, since our DFT code can't add it with our PAW files that hold 4f electrons in the core."], "structure": {"cell": {"a": 7.453, "b": 12.897, "c": 8.026, "beta": 107.99}, "sites": [["Tl", "2a", 0, 0, 0], ["Tl", "4g", 0, 0.3315, 0], ["La", "4h", 0, 0.1665, 0.5], ["Dy", "2d", 0, 0.5, 0.5], ["Se", "4i", 0.2511, 0, 0.7142], ["Se", "8j", 0.2304, 0.3399, 0.7105]], "relaxed_in": "r²SCAN+rVV10", "starting_structure": "a calculated one from the Alexandria database"}, "values": {"electron_mass_mₑ": 1.0, "electron_masses_by_direction_mₑ": {"at 8° from a": 0.63, "along b": 1.0, "at 8° from the normal to the ab plane": 2.3}, "electron_density_of_states_mass_mₑ": 1.8, "effective_density_of_conduction_states_at_300_K_per_cm3": 5.9e+19, "conduction_bottom_at": "near k = (0.65, 0, −0.55)", "distance_to_the_next_conduction_band_eV": 0.2, "hole_mass_mₑ": 0.34, "hole_masses_by_direction_mₑ": {"normal to the ab plane": 0.22, "along a": 0.47, "along b": 0.47}, "hole_density_of_states_mass_mₑ": 0.35, "effective_density_of_valence_states_at_300_K_per_cm3": 5.2e+18, "valence_top_at": "zone-boundary point k = (0, 0, 0.5)", "distance_to_the_next_valence_band_eV": 0.99}, "ground_state": {"method": "r²SCAN+rVV10", "program": "our DFT code", "energy_above_hull_meV_per_atom": 5, "magnetic_order_without_4f_moments": "none"}, "run_times": {"this_property": ["Our DFT code, r²SCAN+rVV10 single point with band energies, 6 runs (12 atoms, 3×3×3 k-mesh): from 14 s (bands at 320 k-points) to 57 s (bands at 291 k-points) on 16 vCPUs, summing to 3.4 min.", "Our DFT code, r²SCAN+rVV10 single point with band energies (12 atoms, 3×3×3 k-mesh, bands at 1 k-point): 12 s on 4 vCPUs (Intel Xeon).", "BoltzTraP2, band interpolation and Boltzmann transport (12 atoms, 5 bands, 701 irreducible k-points): 24 s on 4 vCPUs (AMD EPYC).", "Together these used 57 vCPU-minutes."]}}